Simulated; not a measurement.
{"formula": "InGeSbO6", "space_group": "P4_2nm", "property": "dielectric response", "method": {"name": "r²SCAN perturbation theory, at 0 K", "program": "dft", "known_error": "In our tests against measurements, in r²SCAN, electronic permittivities of main-group and closed-shell compounds were typically 4% too high (65 crystals), and static ones under 20 were 4% off (85, mostly measured at room temperature)."}, "notes": ["The indices and the reflectance, at normal incidence, hold well below the gap and above the vibrations, and the polarisability is by Clausius and Mossotti's relation. A single permittivity is a mean over directions, and the single index and the reflectance follow from the mean electronic permittivity. The principal indices are listed lowest first, and the birefringence is their spread.", "Tensors have x along a and y in the plane of a and b, and a Born tensor is that of the atom at its site's listed position, with a row for each direction of the field. An element's sites are numbered in the structure's order.", "The listed frequencies are harmonic, at Γ and transverse, with each degenerate set given once. Stability away from Γ wasn't calculated.", "The static permittivity is for a cell that keeps its shape, so it leaves out any part from a piezoelectric strain.", "The values leave out spin–orbit coupling.", "The remaining notes are on the crystal's structure and ground state.", "The gap of an oxide of Zn, Cd, In or tetravalent Sn in r²SCAN is often half the real one."], "caution": "Some of these results are doubtful; see the notes after them.", "structure": {"cell": {"a": 4.662, "c": 9.251}, "sites": [["In", "2a", 0, 0, 0], ["Ge", "2a", 0, 0, 0.332], ["Sb", "2a", 0, 0, 0.667], ["O", "4c", 0.1801, 0.1801, 0.4937], ["O", "4c", 0.1976, 0.1976, 0.1817], ["O", "4c", 0.2089, 0.2089, 0.8224]], "relaxed_in": "r²SCAN", "starting_structure": "a calculated one from the Alexandria database"}, "values": {"static_permittivity": 12.6, "electronic_permittivity": 4.19, "ionic_permittivity": 8.38, "refractive_index": 2.05, "principal_refractive_indices": [2.022, 2.022, 2.099], "birefringence": 0.078, "reflectance_below_the_gap": 0.118, "electronic_polarisability_Å3_per_formula_unit": 12.4, "static_permittivity_tensor": [[13.7, 0, 0], [0, 13.7, 0], [0, 0, 10.4]], "electronic_permittivity_tensor": [[4.09, 0, 0], [0, 4.09, 0], [0, 0, 4.41]], "born_charges_e": [{"site": "In", "mean": 3.45, "tensor": [[3.33, -0.32, 0], [-0.32, 3.33, 0], [0, 0, 3.69]]}, {"site": "Ge", "mean": 4.38, "tensor": [[4.29, -0.56, 0], [-0.56, 4.29, 0], [0, 0, 4.57]]}, {"site": "Sb", "mean": 4.89, "tensor": [[4.79, -0.56, 0], [-0.56, 4.79, 0], [0, 0, 5.08]]}, {"site": "O1", "mean": -2.08, "tensor": [[-1.88, -0.53, 0], [-0.53, -1.88, 0], [-0.03, -0.03, -2.5]]}, {"site": "O2", "mean": -2.17, "tensor": [[-2.21, -0.86, 0.23], [-0.86, -2.21, 0.23], [0.14, 0.14, -2.09]]}, {"site": "O3", "mean": -2.11, "tensor": [[-2.13, -0.83, -0.19], [-0.83, -2.13, -0.19], [-0.15, -0.15, -2.08]]}], "infrared_active_frequencies_cm-1": [99, 132, 186, 254, 265, 267, 273, 285, 321, 334, 454, 454, 528, 538, 573, 575, 593, 596, 616, 628, 754, 790], "permittivity_that_each_adds": [0.06, 0.0, 0.86, 0.26, 0.04, 2.96, 0.05, 0.75, 0.31, 0.04, 0.0, 1.89, 0.0, 0.06, 0.0, 0.02, 0.12, 0.15, 0.81, 0.0, 0.0, 0.0], "other_optical_frequencies_cm-1": [113, 157, 184, 239, 251, 285, 302, 401, 414, 557, 580, 653, 668, 745, 802], "highest_polar_longitudinal_frequency_cm-1": 791}, "ground_state": {"method": "r²SCAN", "program": "dft", "energy_above_hull_meV_per_atom": 46, "magnetic_order": "none"}, "notes_on_the_results": {"notes": ["The k-mesh may be coarse for the vibrations. It wasn't refined further, since a small error in their forces would change the static permittivity by under 4%.", "Of the 8.38 that the ions add to the mean permittivity, 2.96 comes from the vibration at 267 cm⁻¹ (kinetic energy 54% Ge and 42% O), 1.89 from that at 454 cm⁻¹ (75% O and 14% Sb) and 0.86 from that at 186 cm⁻¹ (59% In, 22% O and 12% Sb). The polar vibrations' mean frequency, weighted by what each adds and taken over inverse squares, is 294 cm⁻¹. That leaves out those under 186 cm⁻¹, which together add only 0.06.", "The lowest optical vibration's kinetic energy is 72% In and 21% Sb, and the highest one's 100% O."]}, "run_times": {"this_property": ["r²SCAN DFPT Γ-point phonons, permittivity and Born charges with their ground state (18 atoms, 64 k-points, further k-points of its own for the field's response): 68 s on 16 vCPUs (Intel Xeon)."]}}